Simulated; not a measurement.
{"material": "amorphous SiO₂/largely crystalline HfO₂ with an oxide layer of 50% Al and 50% W", "family": "dipole layers between amorphous silica and largely crystalline hafnia", "design": {"dopant": "Al", "codopant": "W", "share": 50}, "added_cations_1e14_per_cm2": {"Al": 3.63, "W": 3.63}, "method": "Learned potentials made this structure. NEP89 quenched the two films, and PET-MAD relaxed them, and then, with every mass set to 25 u, melted the middle of the stack at 5000 K, held it at 3200 K for 4.5 ps, cooled it to 1400 K in 9 ps and then to 100 K, and relaxed it. r²SCAN at 500 eV (PAW, Γ point, dipole correction) then relaxed it for up to 12 steps, towards 0.12 eV/Å. Atoms tagged 0 stayed where the potentials put them, and those tagged 2 moved as one body. The undoped stacks' and crystalline oxides' values were calculated beforehand in the DFT code, with the same PAW files. A threshold shift is the vacuum step of a blank, which is the same stack with a layer of HfO₂, less this stack's.", "check_against_measurements": "This method missed its check: for six elements, differences between mean shifts were 0.32 V off, where 0.25 was allowed and predicting no change gives 0.44. That supports a large change's direction, and not its size. The other quantities are unchecked. Measured with Al alone, in other stacks: +40 mV for each 10¹⁴/cm² (Suarez-Segovia et al., IEEE Electron Device Letters), and +0.12 V for 0.56 nm of its oxide (Zheng et al., IEEE Transactions on Electron Devices, 2022). No measured shift was compared for W.", "limits": "There is no silicon channel, gate metal or fixed charge, and the layer was put at the interface by hand. The potentials have no explicit long-range electrostatics. PET-MAD's energies favour large dipoles more than r²SCAN's do, so it probably exaggerates differences between layers. The slab's free faces can set its gap. The melt's height is fixed by an assumed volume for each oxide, which the added thickness mostly repeats.", "note": "This is one small glass. Its step scatters from glass to glass by 0.6 to 1.2 V, depending on the layer, so only the mean of many is a prediction. A state's shares are as the DFT code divides it among the atoms, and another division would give other shares.", "zero_of_the_shifts": "The blank only adds HfO₂ to HfO₂, which should shift nothing, yet its vacuum step lies 0.26 ± 0.05 V from that of the stack with no layer, for an unknown cause. So the zero of these shifts is unsure by about that much, and those from the blank were mostly more negative than the measured ones.", "threshold_shift_of_all_cells_V": {"mean": 0.095, "standard_error": 0.073, "cells": 124, "mean_from_the_stack_with_no_layer": 0.362}, "r2SCAN": {"vacuum_step_hafnia_less_silica_eV": -1.375, "slab_gap_eV": 3.277, "highest_filled_state_shares": {"O": 0.95, "Si": 0.0, "Hf": 0.05, "Al": 0.0, "W": 0.0}, "lowest_empty_state_shares": {"O": 0.4, "Si": 0.01, "Hf": 0.05, "Al": 0.01, "W": 0.53}, "threshold_shift_V": 0.285, "largest_force_left_eV_per_angstrom": 0.087, "dopants": {"Al": {"effective_coordination_number": 4.35, "oxygen_bond_angstrom": 1.803, "share_of_its_oxygens_on_Si": 0.0, "share_of_its_oxygens_on_Hf": 0.62}, "W": {"effective_coordination_number": 4.16, "oxygen_bond_angstrom": 1.797, "share_of_its_oxygens_on_Si": 0.12, "share_of_its_oxygens_on_Hf": 0.47}}, "Si_O_Si_bridges": 47, "oxygens_on_one_Si": 2, "O_O_bonds": 0}, "structure_from_the_learned_potentials": {"cell_angstrom": [10.5, 10.5, 30.0], "elements": "O O O Si O O Si Si O O O O O O Si O O Si Si O O O Si O O Si Si Si Si O O O Si Si O O O O O O O O O Si O Si O O O O O O Si Si Si O Si O Si O Si O O Si O Si Si O O O O O O O Hf Hf O O O Hf O O O Hf O Hf Hf O O O O Hf O Hf O O Hf O Hf O Hf O O Hf O Hf O O O O O O Hf O O O O Hf Hf Hf O O O O O Hf O Hf O O O Hf Hf Hf O O Hf O Hf O O O O O Al O O W W W O O W Al O O Al O O O O O O O O O O Al O O", "tags": "01010100010011000111100111110000001010000111001100110011100000001111001121211112211112222111111121111222212212222111221122211112121121122122112111111111111111111111111111", "positions_angstrom": [[1.491, 1.993, 8.909], [2.208, 4.395, 10.257], [9.067, 2.102, 5.404], [4.856, 9.194, 11.669], [9.126, 8.83, 7.561], [2.554, 6.213, 12.211], [10.117, 4.784, 8.285], [3.852, 3.66, 6.572], [1.049, 8.034, 7.628], [5.03, 8.366, 10.295], [8.272, 7.332, 5.561], [5.706, 0.946, 8.13], [7.476, 2.169, 9.811], [0.275, 10.149, 9.077], [5.2, 6.271, 7.187], [8.322, 10.027, 5.366], [3.523, 3.583, 8.133], [0.731, 0.939, 9.893], [2.112, 4.727, 11.838], [0.559, 4.44, 12.244], [8.85, 8.957, 11.826], [2.605, 4.09, 5.66], [10.39, 8.672, 8.564], [1.793, 0.466, 11.033], [9.286, 6.304, 11.845], [8.502, 2.13, 11.075], [7.611, 9.949, 11.541], [9.694, 4.787, 11.437], [1.323, 4.971, 6.035], [8.034, 4.657, 5.757], [4.728, 7.453, 6.181], [4.507, 6.543, 8.634], [7.152, 0.854, 8.882], [3.943, 8.838, 6.477], [2.522, 7.775, 10.143], [4.949, 4.838, 6.483], [9.994, 4.728, 9.858], [9.481, 3.463, 7.581], [6.614, 1.457, 5.685], [8.233, 0.871, 7.663], [0.058, 4.29, 5.295], [7.338, 10.1, 9.916], [10.071, 4.014, 19.724], [3.884, 7.883, 9.271], [1.112, 4.947, 7.663], [1.286, 8.006, 6.015], [9.99, 1.702, 10.584], [3.56, 2.333, 10.501], [4.82, 10.1, 6.05], [6.773, 6.34, 7.448], [8.619, 3.608, 11.775], [10.054, 7.736, 9.823], [9.26, 3.594, 5.964], [5.319, 1.043, 6.54], [2.663, 3.085, 9.384], [3.555, 8.579, 12.469], [3.199, 1.132, 11.513], [9.29, 6.03, 7.646], [9.034, 8.709, 5.937], [0.013, 8.662, 5.287], [8.076, 6.075, 6.564], [2.578, 8.879, 5.627], [1.52, 6.485, 5.538], [8.101, 0.973, 6.04], [6.331, 9.309, 12.308], [2.343, 7.732, 11.761], [9.86, 7.781, 11.427], [0.806, 8.114, 12.121], [3.565, 8.89, 8.056], [4.25, 2.17, 6.144], [4.475, 0.204, 11.316], [7.983, 0.95, 12.072], [6.901, 5.288, 24.006], [7.065, 0.218, 16.647], [4.189, 5.525, 24.106], [4.616, 8.746, 20.507], [4.965, 0.825, 18.255], [0.361, 1.67, 19.027], [5.878, 8.872, 18.886], [4.306, 1.622, 24.146], [8.213, 0.173, 24.148], [0.954, 2.741, 14.5], [6.822, 7.621, 17.051], [9.085, 1.93, 20.041], [8.833, 2.387, 15.645], [6.97, 7.215, 23.32], [1.407, 3.481, 22.537], [5.267, 7.238, 24.539], [10.487, 3.405, 24.126], [5.48, 5.716, 15.761], [0.525, 10.074, 20.95], [10.064, 3.957, 15.517], [2.941, 2.2, 18.402], [6.61, 3.84, 18.888], [8.197, 1.312, 21.81], [2.637, 6.648, 20.987], [9.563, 8.995, 23.941], [2.421, 3.774, 20.739], [3.926, 5.222, 20.296], [3.059, 7.314, 17.067], [1.333, 3.481, 18.876], [8.029, 7.973, 24.713], [8.316, 6.098, 22.175], [9.179, 5.024, 23.7], [5.696, 1.871, 22.713], [1.5, 0.028, 19.193], [2.72, 2.031, 23.064], [4.899, 5.312, 22.291], [8.663, 0.053, 19.532], [2.335, 4.937, 23.543], [2.984, 10.414, 24.305], [8.488, 8.928, 22.231], [6.391, 3.793, 22.558], [2.931, 8.837, 19.363], [3.299, 9.229, 22.045], [2.436, 5.344, 18.656], [10.262, 6.684, 24.186], [4.178, 8.851, 23.776], [9.449, 8.976, 20.271], [4.343, 1.595, 20.023], [4.636, 3.572, 24.62], [5.497, 10.432, 24.266], [8.024, 3.212, 23.604], [6.344, 1.857, 14.528], [0.103, 7.018, 20.524], [9.005, 5.632, 20.346], [2.687, 0.824, 20.701], [9.39, 1.716, 23.483], [0.58, 3.85, 17.078], [0.211, 0.267, 24.093], [0.307, 6.631, 17.539], [3.798, 5.494, 16.85], [6.833, 0.032, 22.64], [1.625, 7.26, 19.178], [7.626, 3.93, 20.866], [2.882, 7.265, 24.002], [1.692, 0.135, 22.572], [5.315, 6.822, 20.096], [1.299, 6.742, 22.794], [5.804, 8.686, 22.373], [0.213, 1.93, 21.921], [0.045, 5.037, 22.148], [0.841, 8.711, 22.909], [5.447, 0.144, 20.838], [5.773, 9.854, 17.467], [7.562, 5.528, 18.711], [7.908, 2.415, 18.546], [7.124, 6.516, 15.608], [0.19, 7.255, 15.881], [2.71, 2.844, 14.359], [6.116, 3.154, 16.92], [3.558, 1.846, 15.59], [7.118, 1.922, 16.042], [6.696, 7.234, 18.865], [4.395, 9.763, 16.362], [3.074, 3.889, 12.832], [2.847, 8.963, 16.467], [5.182, 3.405, 20.438], [9.045, 7.775, 15.63], [1.401, 8.531, 15.446], [3.009, 1.447, 13.09], [2.974, 4.351, 15.431], [6.963, 7.239, 14.084], [4.862, 4.921, 18.421], [0.399, 5.795, 14.864], [0.389, 8.888, 18.705], [8.141, 7.527, 19.827], [3.573, 1.006, 17.122], [8.348, 5.134, 15.628], [2.159, 10.423, 17.235]]}, "structure_after_r2SCAN": {"cell_angstrom": [10.5, 10.5, 30.0], "elements": "O O O Si O O Si Si O O O O O O Si O O Si Si O O O Si O O Si Si Si Si O O O Si Si O O O O O O O O O Si O Si O O O O O O Si Si Si O Si O Si O Si O O Si O Si Si O O O O O O O Hf Hf O O O Hf O O O Hf O Hf Hf O O O O Hf O Hf O O Hf O Hf O Hf O O Hf O Hf O O O O O O Hf O O O O Hf Hf Hf O O O O O Hf O Hf O O O Hf Hf Hf O O Hf O Hf O O O O O Al O O W W W O O W Al O O Al O O O O O O O O O O Al O O", "tags": "01010100010011000111100111110000001010000111001100110011100000001111001121211112211112222111111121111222212212222111221122211112121121122122112111111111111111111111111111", "positions_angstrom": [[1.491, 1.993, 8.909], [2.192, 4.322, 10.301], [9.067, 2.102, 5.404], [4.87, 9.113, 11.657], [9.126, 8.83, 7.561], [2.566, 6.11, 12.227], [10.117, 4.784, 8.285], [3.852, 3.66, 6.572], [1.049, 8.034, 7.628], [5.075, 8.259, 10.306], [8.272, 7.332, 5.561], [5.706, 0.946, 8.13], [7.446, 2.175, 9.801], [0.277, 10.146, 9.093], [5.2, 6.271, 7.187], [8.322, 10.027, 5.366], [3.523, 3.583, 8.133], [0.711, 0.955, 9.894], [2.053, 4.628, 11.892], [0.48, 4.424, 12.233], [8.87, 8.972, 11.816], [2.605, 4.09, 5.66], [10.39, 8.672, 8.564], [1.76, 0.526, 11.063], [9.239, 6.316, 11.83], [8.472, 2.139, 11.062], [7.611, 9.949, 11.542], [9.638, 4.794, 11.426], [1.323, 4.971, 6.035], [8.034, 4.657, 5.757], [4.728, 7.453, 6.181], [4.507, 6.543, 8.634], [7.152, 0.854, 8.882], [3.943, 8.838, 6.477], [2.544, 7.735, 10.157], [4.949, 4.838, 6.483], [9.964, 4.73, 9.854], [9.481, 3.463, 7.581], [6.614, 1.457, 5.685], [8.233, 0.871, 7.663], [0.058, 4.29, 5.295], [7.341, 10.102, 9.916], [9.872, 3.447, 19.751], [3.896, 7.875, 9.274], [1.112, 4.947, 7.663], [1.286, 8.006, 6.015], [9.957, 1.717, 10.559], [3.612, 2.289, 10.471], [4.82, 10.1, 6.05], [6.773, 6.34, 7.448], [8.556, 3.617, 11.76], [10.058, 7.732, 9.819], [9.26, 3.594, 5.964], [5.319, 1.043, 6.54], [2.679, 3.061, 9.391], [3.582, 8.486, 12.472], [3.244, 1.067, 11.452], [9.29, 6.03, 7.646], [9.034, 8.709, 5.937], [0.013, 8.662, 5.287], [8.076, 6.075, 6.564], [2.578, 8.879, 5.627], [1.52, 6.485, 5.538], [8.101, 0.973, 6.04], [6.331, 9.306, 12.315], [2.364, 7.634, 11.774], [9.862, 7.773, 11.422], [0.822, 8.037, 12.115], [3.565, 8.89, 8.056], [4.25, 2.17, 6.144], [4.43, 0.06, 11.131], [7.963, 0.958, 12.065], [6.671, 4.646, 24.087], [6.95, -0.324, 16.801], [3.959, 4.884, 24.187], [4.38, 8.123, 20.588], [4.79, 0.349, 18.35], [0.128, 1.076, 19.104], [5.614, 8.263, 18.919], [4.076, 0.981, 24.226], [7.983, -0.468, 24.229], [0.842, 2.354, 14.367], [6.919, 7.108, 17.198], [8.86, 1.301, 20.127], [8.706, 1.851, 15.668], [6.741, 6.574, 23.4], [1.177, 2.84, 22.618], [5.038, 6.596, 24.62], [10.257, 2.764, 24.206], [5.402, 5.272, 16.035], [0.27, 9.476, 21.034], [9.923, 3.417, 15.507], [2.69, 1.558, 18.52], [6.402, 3.204, 18.969], [7.96, 0.67, 21.899], [2.407, 6.018, 21.078], [9.334, 8.354, 24.022], [2.204, 3.128, 20.802], [3.698, 4.588, 20.394], [2.965, 6.793, 17.19], [1.099, 2.89, 18.915], [7.8, 7.332, 24.793], [8.086, 5.457, 22.256], [8.949, 4.383, 23.78], [5.466, 1.23, 22.793], [1.276, -0.564, 19.268], [2.49, 1.39, 23.145], [4.67, 4.671, 22.372], [8.392, -0.561, 19.618], [2.105, 4.296, 23.624], [2.754, 9.773, 24.386], [8.258, 8.287, 22.312], [6.161, 3.152, 22.638], [2.685, 8.239, 19.488], [3.068, 8.595, 22.132], [2.218, 4.771, 18.726], [10.032, 6.043, 24.266], [3.949, 8.21, 23.856], [9.217, 8.369, 20.342], [4.075, 1.016, 20.141], [4.406, 2.931, 24.701], [5.267, 9.791, 24.346], [7.794, 2.571, 23.685], [6.196, 1.239, 14.647], [-0.129, 6.397, 20.58], [8.773, 5.009, 20.435], [2.435, 0.201, 20.804], [9.161, 1.076, 23.563], [0.43, 3.26, 17.072], [-0.018, -0.374, 24.174], [0.197, 6.117, 17.518], [3.659, 4.973, 16.985], [6.603, -0.609, 22.721], [1.398, 6.67, 19.262], [7.446, 3.264, 20.936], [2.652, 6.624, 24.082], [1.463, -0.506, 22.653], [5.073, 6.199, 20.118], [1.069, 6.101, 22.875], [5.574, 8.045, 22.453], [-0.045, 1.329, 21.987], [-0.187, 4.398, 22.217], [0.611, 8.07, 22.989], [5.178, -0.482, 20.901], [5.61, 9.396, 17.609], [7.31, 4.914, 18.805], [7.745, 1.827, 18.588], [7.04, 6.04, 15.724], [0.12, 6.721, 15.853], [2.607, 2.464, 14.376], [5.993, 2.624, 16.951], [3.161, 1.344, 15.681], [7.007, 1.362, 16.138], [6.5, 6.653, 18.943], [4.256, 9.293, 16.455], [2.852, 3.674, 12.902], [2.744, 8.411, 16.533], [4.99, 2.779, 20.58], [8.988, 7.265, 15.558], [1.383, 7.956, 15.426], [3.224, 1.249, 13.068], [2.94, 3.915, 15.474], [6.74, 6.809, 14.238], [4.601, 4.183, 18.536], [0.326, 5.236, 14.879], [0.152, 8.3, 18.792], [7.896, 6.91, 19.965], [3.371, 0.452, 17.192], [8.244, 4.636, 15.635], [1.997, 9.808, 17.335]]}, "run_times": ["melt and quench of 2 cells with the learned potential PET-MAD, 64 runs (170 atoms): 2,884 to 5,459 s each on 4 vCPUs (AMD EPYC).", "r²SCAN relaxation, 127 runs (170 atoms): 126 to 1,342 s each on 16 vCPUs (AMD EPYC, Intel Xeon).", "HSE06 single point, 4 runs (170 atoms): 478 to 1,537 s each on 16 vCPUs (AMD EPYC, Intel Xeon)."]}